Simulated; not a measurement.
{"formula": "La2Zn2In", "space_group": "P4/mbm", "property": "orbital make-up of the electronic states", "method": {"name": "r²SCAN, with Löwdin's projections of the states", "program": "our DFT code", "known_error": "In our tests on 61 crystals, our DFT code and VASP agreed within 0.05 eV on a centre and 1 point on a share nine times in ten, but another choice of orbitals often changes a share by 10 to 60% of itself, and typically moves a centre by 0.1 eV, or by 0.3 for an early metal's d and 0.7 for a metal's p."}, "notes": ["Our DFT code projects the states on free atoms' orbitals, made orthogonal by Löwdin's method, and our own script averages over energy, so counts and shares are approximate.", "A shell's centre is the mean energy of the middle 80% of its filled states, over all its element's atoms, and its marks are the means around their 10% and 90% points. Its count includes its share of the bonds, so a formally empty shell has one too.", "In our tests against measurement (in arXiv:1505.05245 and arXiv:2007.11150), r²SCAN put the d states of Zn and Cd 1.6 to 3.2 eV too high.", "Energies are from the Fermi level, and states are counted down to −12 eV, or −17 for La 5d, Zn 3d, In 5s and In 5p. A shell may have gaps between its marks, so its centre is a mean and needn't be a level. Weight in a distant band can pull a mark far out, and the centre too.", "Densities of states are of both spins, and are converged to about 5%, except beside narrow peaks and in dips. Those at the Fermi level are averaged over about 0.1 eV, so beside a steep edge they take in its tail.", "The rest of the states lies in shells that aren't named, such as most elements' outer s, or in no orbital, as between the atoms. Most metals' empty p shells aren't projected on, so their neighbours' counts and shares take in part of that weight.", "The d shell of La is wide enough to take in part of the neighbours' states, so its weight in the filled states and at the Fermi level can be too high.", "The f shell of La is empty in the free atom, so its count is mixed in from other states, and its weight in the filled states and at the Fermi level depends much on the projection.", "These states are calculated without spin–orbit coupling, which would split In 5p."], "caution": "The crystal's structure or ground state is in some doubt; see the notes after the results.", "values": {"filled_shells": {"La 5d": {"electrons_per_atom": 2.5, "centre_eV": -1.49, "lower_mark_eV": -5.2, "upper_mark_eV": -0.2}, "La 4f": {"electrons_per_atom": 0.1, "centre_eV": -1.0, "lower_mark_eV": -4.0, "upper_mark_eV": -0.1}, "Zn 3d": {"electrons_per_atom": 9.9, "centre_eV": -7.26, "lower_mark_eV": -7.5, "upper_mark_eV": -7.1}, "In 5s": {"electrons_per_atom": 1.3, "centre_eV": -5.4, "lower_mark_eV": -7.3, "upper_mark_eV": -2.6}, "In 5p": {"electrons_per_atom": 2.7, "centre_eV": -1.63, "lower_mark_eV": -4.5, "upper_mark_eV": -0.4}}, "states_at_the_fermi_level_per_eV_per_atom": 0.85, "mean_states_per_eV_per_atom_in_ranges_from_the_fermi_level": {"−1.5 to 0 eV": 0.81, "−0.3 to 0 eV": 0.85, "0 to 0.3 eV": 0.62, "0 to 1.5 eV": 0.66}, "shares_at_the_fermi_level_percent": {"La 5d": 57, "In 5p": 14, "La 4f": 5, "In 5s": 1, "Zn 3d": 1, "the rest": 22}, "states_at_the_fermi_level_per_eV_per_atom_of_its_element": {"La 5d": 1.21, "La 4f": 0.11, "Zn 3d": 0.014, "In 5s": 0.033, "In 5p": 0.6}}, "structure": {"cell": {"a": 7.32, "c": 4.785}, "sites": [["La", "4g", 0.1754, 0.6754, 0], ["Zn", "4h", 0.3766, 0.8766, 0.5], ["In", "2b", 0, 0, 0.5]], "relaxed_in": "r²SCAN", "starting_structure": "a calculated one from the Alexandria database"}, "ground_state": {"method": "r²SCAN", "program": "our DFT code", "energy_above_hull_meV_per_atom": 28, "magnetic_order": "ferromagnetic", "kind_of_order_is_decided_in_this_method": false}, "notes_on_the_results": {"notes": ["Within 1.5 eV of the Fermi level the density of states, per eV and atom and averaged over about 0.1 eV, is highest (1.03) at −0.70 eV. It stays above half of that from −1.28 to +0.23 eV. Within 1.5 eV of the Fermi level it is lowest (0.45) at +0.30 eV.", "The remaining notes are on the crystal's structure and ground state.", "Another structure of this formula, one from Alexandria in space group Cmmm, lies 6 meV per atom below the crystal.", "The magnetic order is undecided, since the lowest states are too close to rank with confidence. DFT often gives a metal weak moments that the real one lacks, so this one's may not be real."]}, "run_times": {"this_property": ["Our DFT code, r²SCAN single point with density of states, 2 runs (10 atoms, 1,134-point k-mesh for the density of states, spin-polarised): 36 s (200 k-points) and 77 s (704 k-points) on 16 vCPUs (AMD EPYC)."]}}